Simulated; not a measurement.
{"formula": "Cs2Ra2O3", "space_group": "P2_1/c", "property": "relaxed structure and formation energy", "method": {"name": "r²SCAN+rVV10", "program": "dft", "known_error": "On compounds with a large volume per atom in our tests, it missed measured formation enthalpies by 0.06 eV per atom and volumes by 1.7% on average."}, "notes": ["A learned potential took the relaxation's first steps, and DFT finished it. No distortion of lower symmetry was looked for, except any that an order of spins or orbitals brings, so the crystal may be unstable against one.", "The values with spin–orbit coupling rest on a further run, with no atom moved. All the others leave it out.", "The hull is built from a list of measured and predicted phases of these elements, in the same method. Most of those were relaxed by a learned potential and then loosely by DFT, which in a few left the potential's cell as it was.", "A label such as O1 counts that element's sites, in the structure's order.", "The formation energy is relative to bcc Cs, bcc Ra and O₂ molecules.", "Nearly all the compounds of Ra from which the hull is built are copies of like elements' compounds, so a missing competing phase is likelier than usual.", "Radium has no stable isotope, so this crystal is radioactive.", "The gap in r²SCAN+rVV10 is typically 20 to 30% too narrow, by our tests."], "values": {"formation_energy_eV_per_atom": -1.949, "energy_above_hull_meV_per_atom": 53, "cohesive_energy_eV_per_atom": 3.87, "band_gap_eV": 1.32, "gap_is_direct": false, "least_direct_gap_eV": 1.59, "density_g_per_cm3": 6.34, "volume_Å3_per_atom": 28.64, "magnetic_order": "none", "formation_energy_with_spin_orbit_eV_per_atom": -1.957, "band_gap_with_spin_orbit_eV": 1.27, "least_direct_gap_with_spin_orbit_eV": 1.56, "dimensions_of_bonding": 3, "is_polar": false, "nearest_neighbours_Å": {"Ra–O": 2.54, "Cs–O": 2.92}, "neighbours": {"Cs": "4 O at 2.92 to 3.27 Å [CsO₄, all to one side, with angles of 78 to 127°]", "Ra": "4 O at 2.54 to 2.68 Å [RaO₄, with angles of 91 to 129°]", "O1": "2 Ra at 2.54 Å (180° apart) and 4 Cs (2 at 3.08 and 2 at 3.09 Å)", "O2": "3 Ra (1 at 2.63, 1 at 2.65 and 1 at 2.68 Å) and 2 Cs at 2.92 and 3.27 Å"}, "shortest_distances_of_other_pairs_Å": {"Ra–Ra": 3.75, "Cs–Ra": 3.77, "Cs–Cs": 3.93}, "lowest_mixture_of_other_formulas": [{"formula": "RaO", "space_group": "P6_3/mmc", "share_of_atoms": 0.571, "formation_energy_eV_per_atom": -2.607, "structure_is_by_analogy": true}, {"formula": "Cs2O", "space_group": "R-3m", "share_of_atoms": 0.429, "formation_energy_eV_per_atom": -1.195, "structure_is_from": "the Materials Project"}], "energy_above_that_mixture_meV_per_atom": 53}, "structure": {"cell": {"a": 7.502, "b": 7.76, "c": 7.868, "beta": 118.9}, "sites": [["Cs", "4e", 0.1393, 0.157, 0.4064], ["Ra", "4e", 0.3405, 0.6313, 0.5758], ["O", "2a", 0, 0, 0], ["O", "4e", 0.3398, 0.5734, 0.2396]], "relaxed_in": "r²SCAN+rVV10", "before_relaxation": {"source": "a guess, made by putting other elements into another crystal's structure, with its cell estimated from like compounds, by learned potentials and a fit to DFT's volumes", "space_group": "P2_1/c", "cell": {"a": 7.748, "b": 7.894, "c": 7.834, "beta": 118.39}, "sites": [["Cs", "4e", 0.1391, 0.1479, 0.4163], ["Ra", "4e", 0.3401, 0.6163, 0.5906], ["O", "2a", 0, 0, 0], ["O", "4e", 0.3525, 0.5925, 0.2624]]}}, "notes_on_the_results": {"notes": ["Through its 4 O, Ra shares an edge with 1 Ra, and corners with 5 Ra (Ra–O–Ra 110 to 180°). That count leaves out Cs.", "Another structure of this formula, one built by analogy with a form of Cs₂Ba₂O₃, in space group P2_1/c too, lies 2 meV per atom below the crystal, which counts as a tie, and its volume is about 4% smaller.", "The relaxed crystal is itself among the listed phases, one built by analogy with a form of Cs₂Ba₂O₃.", "No moments survive from a start with parallel spins.", "The band gap is indirect, from the zone-boundary point k = (0.5, 0, 0) to Γ. The least direct gap lies at Γ. Here k is in the reciprocal axes of the conventional cell."]}, "run_times": {"relaxation_and_ground_state": ["The learned potential PET-MAD, first guess at the structure, which DFT may not use (14 atoms): 17 s on 4 vCPUs (Intel Xeon).", "r²SCAN+rVV10 single point, 2 runs (14 atoms): 36 s (16 k-points) and 1.9 min (3×3×3 k-mesh, spin-polarised) on 4 vCPUs (Intel Xeon).", "r²SCAN+rVV10 single point (14 atoms, 5×5×5 k-mesh): 15 s on 16 vCPUs (AMD EPYC).", "r²SCAN+rVV10 relaxation (14 atoms, 3×3×3 k-mesh, 13 steps): 99 s on 16 vCPUs (Intel Xeon).", "r²SCAN+rVV10 single point with band energies (14 atoms, 3×3×3 k-mesh, bands at 47 k-points): 20 s on 16 vCPUs (Intel Xeon).", "r²SCAN+rVV10 single point with band energies (14 atoms, 3×3×3 k-mesh, bands at 10 k-points): 41 s on 4 vCPUs (Intel Xeon).", "r²SCAN+rVV10+SOC single point with band energies (14 atoms, 16 k-points, bands at 12 k-points): 36 s on 16 vCPUs (AMD EPYC).", "Together these used 59 vCPU-minutes."]}}